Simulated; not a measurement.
{"formula": "La2Co2Ga2C", "space_group": "C2/m", "property": "surface energy and work function", "of": {"face": "(2 0 -1)", "termination": "Ga, with Co at 0.56 Å beneath it as cut"}, "method": {"name": "r²SCAN on a slab", "program": "dft", "known_error": "In our r²SCAN tests on four faces of Fe and Ni, work functions were 0.25 to 1.0 eV too low, and Fe's mean surface energy matched measurement; other magnets' are untested."}, "notes": ["The slab was started in the crystal's magnetic order, and no other was tried at the face.", "The surface stress is rough: in our test on one face of a metal, it went from 0.8 to 1.9 N/m with the mesh and the thickness.", "The moments are sizes, for each element's outermost atoms, however deep those lie. Each is within a sphere whose radius is about 0.4 of its atom's shortest bond, so a change in that bond at the face changes the value by that alone.", "The cut breaks 16.9 La–Ga (3.19 to 3.24 Å), 8.5 Co–Ga (2.42 Å), 8.5 La–Co (3.39 Å) and 4.2 La–La (3.85 Å) bonds per nm², for the two new faces together.", "The slab is bare and stoichiometric. A learned potential (PET-OMat) chose its cut and starting positions, from which r²SCAN relaxed it. A reconstruction may have been missed, and no other thickness was tried.", "The remaining notes are on the crystal's structure and ground state.", "r²SCAN puts the magnetic metals Cr, Fe and Co too low in energy beside many of their compounds, so one that has been made can seem unstable, most of all where that element is among its competing phases.", "r²SCAN can give a metal moments that are too large, or that the real one lacks, and can choose the wrong order."], "caution": "The crystal's structure or ground state is in some doubt; see the notes after the results.", "values": {"surface_energy_J_per_m2": 1.31, "work_function_eV": 4.12, "tensile_surface_stress_averaged_over_directions_N_per_m": 1.1, "outer_atoms_move_out_from_slab_middle_A": {"Ga": 0.01}, "moment_within_spheres_of_topmost_atoms_μB": {"Co": 0.78}, "their_moment_within_spheres_in_the_crystal_μB": {"Co": 0.86}}, "structure": {"cell": {"a": 11.292, "b": 4.154, "c": 7.258, "beta": 129.52}, "sites": [["La", "4i", 0.4478, 0, 0.7062], ["Co", "4i", 0.1854, 0, 0.0859], ["Ga", "4i", 0.1817, 0, 0.7494], ["C", "2a", 0, 0, 0]], "relaxed_in": "r²SCAN", "starting_structure": "a calculated one from the Alexandria database", "slab": {"atoms": 28, "thickness_A": 11.1, "surface_cell": {"a": 6.04, "b": 8.31, "gamma": 109.6}}}, "ground_state": {"method": "r²SCAN", "program": "dft", "energy_above_hull_meV_per_atom": 14, "magnetic_order": "antiferromagnetic"}, "notes_on_the_results": {"notes": ["The remaining notes are on the crystal's structure and ground state.", "In its magnetic order, a distortion strains the crystal by up to 0.8% and shifts atoms by up to 0.03 Å, which is averaged out in the structure that is given."]}, "run_times": {"this_property": ["The learned potential PET-OMat, first guess at the structure, which DFT may not use (14 atoms): 10 s on 4 vCPUs (Intel Xeon).", "The learned potential PET-OMat, screening and relaxations of candidate slabs, 3 runs (at most 96 atoms): from 71 s (1 face) to 2.9 min (15 faces) on 16 vCPUs, summing to 5.9 min.", "r²SCAN relaxation in a fixed cell, 4 runs (spin-polarised, cell with vacuum): from 44 s (28 atoms, 30 k-points, 5 steps) to 3.5 min (42 atoms, 25 k-points, 8 steps) on 16 vCPUs, summing to 8.5 min.", "r²SCAN single point, 7 runs (spin-polarised): from 90 s (14 atoms, 756 k-points) to 2.9 min (42 atoms, 49 k-points, cell with vacuum) on 16 vCPUs, summing to 16 min.", "Together these used 8.1 vCPU-hours.", "These runs were for 4 cuts of its faces together."]}}